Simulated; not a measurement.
{"formula": "YZnPO", "space_group": "P4/nmm", "property": "band gap under pressure", "method": {"name": "r²SCAN, from cells of slightly less and more volume with the shape and atoms relaxed, at 0 K", "program": "dft", "known_error": "In our tests of r²SCAN on nine mostly stiff crystals without moments, the gap's dE/d ln V was on average 1.0 eV from the measured one and its dE/dP 7 meV per GPa, though a soft crystal's error per GPa can be many times that."}, "notes": ["The remaining notes are on the crystal's structure and ground state.", "The gap in r²SCAN is typically 20 to 30% too narrow, by our tests."], "caution": "Some of these results are doubtful; see the notes after them.", "values": {"gap_slope_with_pressure_meV_per_GPa": -8.8, "gap_slope_with_log_volume_eV": 0.75, "least_direct_gap_slope_with_log_volume_eV": 0.75, "hydrostatic_bulk_modulus_GPa": 86.2}, "structure": {"origin_choice": 2, "cell": {"a": 3.882, "c": 8.668}, "sites": [["Y", "2c", 0.25, 0.25, 0.3727], ["Zn", "2a", 0.75, 0.25, 0], ["P", "2c", 0.25, 0.25, 0.8266], ["O", "2b", 0.75, 0.25, 0.5]], "relaxed_in": "r²SCAN", "starting_structure": "a calculated one from the Alexandria database"}, "ground_state": {"method": "r²SCAN", "program": "dft", "energy_above_hull_meV_per_atom": 37, "band_gap_eV": 1.62, "magnetic_order": "none"}, "notes_on_the_results": {"notes": ["With 2% less and more volume (steps of 0.02 in ln V), and the shape and atoms relaxed, the pressure changes by +1.80 and −1.65 GPa, which is a bulk modulus of 86.2 GPa. Each 1% of volume changes a by 0.26% and c by 0.48%.", "The r²SCAN gap changes by −17 meV when squeezed and by +13 meV when stretched, so dE/d ln V is 0.75 eV and dE/dP is −8.8 meV per GPa.", "The gap stays direct, so the least direct gap has nearly the same slope.", "A slope of under 1 eV in the volume is within the method's error, so even its sign is unsure.", "The remaining notes are on the crystal's structure and ground state.", "The crystal lies 37 meV per atom above another structure of this formula, one from the Materials Project in space group R-3m."]}, "run_times": {"this_property": ["r²SCAN relaxation in a fixed cell, 5 runs (8 atoms, 294 k-points): from 9 s (2 steps) to 14 s (3 steps) on 4 vCPUs (AMD EPYC), summing to 56 s.", "r²SCAN single point with band energies, 3 runs (8 atoms): from 5 s (72 k-points, bands at 26 k-points) to 5 s (64 k-points, bands at 24 k-points) on 4 vCPUs (AMD EPYC), summing to 15 s.", "Together these used 4.7 vCPU-minutes."]}}